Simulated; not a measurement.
{"formula": "SeCl4", "space_group": "C2/c", "property": "relaxed structure and ground state", "method": {"name": "PBE", "program": "VASP 6.6.1", "in_general": "The crystal is relaxed with density functional theory in VASP, a plane-wave PAW code, using PBE, a GGA functional, with spin. DFT starts from a learned potential's guess (PET-MAD or PET-OMat) where that lies near the starting structure, and from the starting structure too where the guess goes far. A few collinear magnetic orders are tried wherever a moment survives, and the relaxation keeps the starting symmetry unless such an order lowers it. All this is at 0 K, for perfectly ordered crystals, without zero-point energy, spin–orbit coupling, a Hubbard U or long-range dispersion forces. VASP gives the energies, forces and stresses, and our own optimiser moves the atoms and the cell, with the stress corrected for the finite cutoff."}, "caution": "Some of these results are doubtful; see the notes after them.", "values": {"volume_Å3_per_atom": 36.08, "density_g_per_cm3": 2.03, "formation_energy_eV_per_atom": -0.394, "band_gap_eV": 3.12, "least_direct_gap_eV": 3.15, "magnetic_order": "none"}, "structure": {"cell": {"a": 18.21, "b": 10.207, "c": 17.043, "beta": 114.32}, "sites": [["Se", "8f", 0.0021, 0.2407, 0.3748], ["Se", "8f", 0.1263, 0.4701, 0.8034], ["Cl", "8f", 0.0016, 0.4871, 0.8582], ["Cl", "8f", 0.0021, 0.0232, 0.3645], ["Cl", "8f", 0.0961, 0.2528, 0.0805], ["Cl", "8f", 0.1032, 0.2533, 0.5039], ["Cl", "8f", 0.116, 0.2522, 0.7989], ["Cl", "8f", 0.1112, 0.2586, 0.2973], ["Cl", "8f", 0.2138, 0.4821, 0.7434], ["Cl", "8f", 0.2172, 0.4814, 0.9391]], "relaxed_in": "PBE", "starting_structure": "a measured one from the Crystallography Open Database", "before_relaxation": {"space_group": "C2/c", "cell": {"a": 16.548, "b": 9.81, "c": 15.029, "beta": 116.95}, "sites": [["Se", "8f", 0.0031, 0.2327, 0.3896], ["Se", "8f", 0.1404, 0.4714, 0.8175], ["Cl", "8f", 0.0012, 0.486, 0.8734], ["Cl", "8f", 0.0019, 0.0126, 0.3757], ["Cl", "8f", 0.1036, 0.2456, 0.0665], ["Cl", "8f", 0.114, 0.2448, 0.5376], ["Cl", "8f", 0.1299, 0.2492, 0.8092], ["Cl", "8f", 0.1309, 0.2475, 0.3143], ["Cl", "8f", 0.2363, 0.4841, 0.7573], ["Cl", "8f", 0.239, 0.4748, 0.9737]]}}, "measured": ["Measured at an unlisted temperature: a = 16.548 Å, b = 9.810 Å, c = 15.029 Å and β = 116.95° (Zeitschrift für Naturforschung B 36, 1516, 1981; COD 7221331). The relaxed volume is 32.7% larger. In the measured cell, the relaxed fractional coordinates put the farthest atom 0.48 Å from its measured place. One Se atom's 3 nearest Cl in the measured crystal lie at a mean of 2.16 Å, and in the relaxed one the same atoms lie at a mean of 2.22 Å. Either the calculation or the measurement may be at fault, since published coordinates are often much less sure than the cell."], "notes_on_the_results": {"notes": ["Relaxed SeCl₄: space group C2/c, 40 atoms in the primitive cell, 36.08 Å³ per atom, 2.03 g/cm³", "Neighbours: Se1 and Se2 have 6 Cl (3 at 2.22 to 2.23 and 3 at 2.78 to 2.81 Å) [SeCl₃ trigonal pyramid]. Cl1 and Cl6 have 3 Se at 2.78 to 2.81 Å. Cl2, Cl3, Cl4, Cl5, Cl7 and Cl8 have 1 Se at 2.22 to 2.23 Å.", "The strongest bonds, judged by their lengths, form separate Se₄Cl₁₆ groups, and the shortest contact between those is Cl–Cl at 3.92 Å.", "DFT ends in this structure from a learned potential's guess, which lay near the starting structure.", "Formation energy: −0.394 eV per atom, from trigonal Se (space group P3_121) and Cl₂ molecules.", "Magnetism: no moments survive from a start with parallel spins.", "Band gap (PBE): 3.12 eV, indirect, from the zone-boundary point k = (1, 0, 0) to the zone-boundary point k = (0.5, 0.5, 0). The least direct gap is 3.15 eV, at the zone-boundary point k = (0.5, 0.5, 0). Here k is in the reciprocal axes of the conventional cell."], "on_the_method": {"caveats": ["Its layers, chains or molecules are all but unbound in this functional, so its volume probably depends on where the relaxation stopped."]}}, "run_times": {"this_calculation": ["The learned potential PET-MAD, first guess at the structure, which DFT may not use (40 atoms): 12 s on 4 vCPUs (AMD EPYC).", "VASP, PBE single point (40 atoms, 9 k-points, spin-polarised, light settings): 92 s on 32 vCPUs (Intel Xeon).", "The learned potential PET-OMat, finite-difference Hessian to precondition DFT's relaxation, 3 runs (40 atoms): 12 to 14 s each on 4 vCPUs (AMD EPYC), summing to 39 s.", "VASP, PBE relaxation, 3 runs (40 atoms): from 6.4 min (15 k-points, 3 steps) to 14 min (9 k-points, 10 steps) on 32 vCPUs, summing to 32 min.", "VASP, PBE single point with band energies (40 atoms, 15 k-points, bands at 73 k-points): 15 min on 32 vCPUs (AMD EPYC).", "Together these used 26 vCPU-hours."]}}